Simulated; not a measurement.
{"material": "amorphous Sn₅₄Zn₂₃Zr₁₄W₉ oxide", "family": "amorphous oxide semiconductors", "design": {"base": "Sn", "second": "Zr", "second_percent": 14, "third": "Zn", "third_percent": 23, "fourth": "W", "fourth_percent": 9}, "nominal_atomic_percent": {"O": 65.03, "Sn": 18.88, "W": 3.15, "Zn": 8.04, "Zr": 4.9}, "method": "The learned potential PET-MAD-S 1.6 cooled 6 melts of about 100 atoms (starting temperature 3400 to 3800 K) at 74 to 84 K/ps, with its pressure corrected to DFT's, to 45% of their starting temperature, and then to 300 K in a few ps. r²SCAN+rVV10 then relaxed each glass's atoms and volume at 0 K. Springs kept the hot anions from pairing. So fast a quench leaves more disorder than a real glass has, and the composition may really crystallise or unmix. VASP then calculated the cells in r²SCAN+rVV10 at one k-point, without spin. A cell counts as relaxed if no force is over 0.15 eV/Å. A learned potential proposes how the ions follow a strain or a field, and directions in which it slides are pinned. That can leave one cell's modulus a fifth too high. The moduli are Voigt's averages, an upper bound. Neighbours are counted within 1.32 times the cation's usual distance to its three nearest anions, and their means are over the cations. The mean bond length averages each kind of bond's median. The formation energy is from the elements' crystals and molecules, whose runs had their own cutoff and k-meshes, with no correction. The electrons' responses are plain r²SCAN's. ε∞ is from our DFT code, by perturbation theory on a 3×3×3 mesh, with the cells as VASP had relaxed them. The ions' part of κ is VASP's, with Born charges from a finite field at one k-point. The spectrum is VASP's, of independent electrons on a 3×3×3 mesh, with the empty bands raised by HSE06's shift. Tauc's line is fitted where α is 30,000 to 200,000 per cm, and no gap is given where it ends well below the cells' lowest transitions. The index is at 633 nm, from our DFT code's ε∞, with that spectrum's dispersion.", "check_against_measurements": {"summary": "Against measurements on dense films and bulk glasses of oxides and oxynitrides, this method's mean error, and its root-mean-square error in a change, were: density 1% low and 5% (45 cases); Young's modulus 18% low and 21% (29 cases); index 1% high and 3% (34 cases); dielectric constant κ 3% low and 37% (76 cases); Tauc gap 13% low and 23% (31 cases, and 1 with no value). Over amorphous materials of all sorts, they were 1% high and 2% for 50 bond lengths, and 1% high and 13% for 53 coordination numbers. No formation energy or thermal conductivity was compared. Those cases had ε∞ from VASP's finite field at one k-point, so the index and κ with our DFT code's ε∞ haven't been compared with measurements.", "properties": {"density": {"bar": "met", "least_change_taken_as_resolved": "12%"}, "Young's modulus": {"bar": "missed, with an error in a change of 21% (23% among films), against a bar of 11% and 64% for predicting no change", "least_change_taken_as_resolved": "26%"}, "refractive index": {"bar": "missed, with an error in a change of 4.1% among films, against a bar of 3.5% and 19% for predicting no change", "least_change_taken_as_resolved": "7%"}, "dielectric constant κ": {"bar": "missed, with an error in a change of 37% (45% among films), against a bar of 15% and 90% for predicting no change", "least_change_taken_as_resolved": "57%"}, "mean bond length": {"bar": "missed, with an error in a change of 2.7% among films, against a bar of 2% and 22% for predicting no change", "least_change_taken_as_resolved": "4%"}, "mean coordination number": {"bar": "missed, with an error in a change of 13% (15% among films), against a bar of 10% and 69% for predicting no change", "least_change_taken_as_resolved": "17%"}}}, "density_g_per_cm3": {"mean": 6.258, "standard_error": 0.013, "cells": 6}, "youngs_modulus_gpa": {"mean": 115.871, "standard_error": 4.43, "cells": 6}, "refractive_index": {"mean": 2.108, "standard_error": 0.006, "cells": 4}, "static_dielectric_constant": {"mean": 15.301, "standard_error": 0.624, "cells": 4}, "tauc_gap_ev": {"mean": 3.229, "standard_error": 0.036, "cells": 4}, "mean_coordination": {"mean": 5.56, "standard_error": 0.045, "cells": 6}, "mean_bond_length_angstrom": {"mean": 2.048, "standard_error": 0.003, "cells": 6}, "formation_energy_ev_per_atom": {"mean": -2.05, "standard_error": 0.009, "cells": 6}, "reuss_lower_bound_on_youngs_modulus_gpa": 110.525, "neighbours": {"O": {"Sn": {"number": 1.689, "median_distance_angstrom": 2.065}, "W": {"number": 0.249, "median_distance_angstrom": 1.843}, "Zn": {"number": 0.55, "median_distance_angstrom": 1.995}, "Zr": {"number": 0.499, "median_distance_angstrom": 2.15}}, "Sn": {"O": {"number": 5.814, "median_distance_angstrom": 2.065}}, "W": {"O": {"number": 5.105, "median_distance_angstrom": 1.843}}, "Zn": {"O": {"number": 4.458, "median_distance_angstrom": 1.995}}, "Zr": {"O": {"number": 6.69, "median_distance_angstrom": 2.15}}}, "spectrum": {"note": "Near and below the gap it includes the defect states that so fast a quench leaves.", "photon_energy_ev": [2.2, 2.7, 3.2, 3.7, 4.2, 4.7, 5.2, 5.7, 6.2], "epsilon_2": [0.0, 0.0, 0.029, 0.216, 0.598, 1.113, 1.729, 2.29, 2.709]}, "notes_on_the_results": {"remarks": ["HSE06's highest filled and lowest empty levels at Γ, which may be a defect's, lie 3.14, 3.11, 3.08, 3.09 eV apart in the cells. It puts the six levels on each side of the gap 1.13 eV further apart, on average, than r²SCAN does.", "Tauc's line is fitted to the cells' mean r²SCAN spectrum of independent electrons, raised by that much, where α is 30,000 to 200,000 cm⁻¹. α first reaches 10,000 cm⁻¹ at 3.55 eV and 100,000 cm⁻¹ at 4.65 eV.", "The cells' own indices are 2.124, 2.095, 2.099, 2.112, and those cells' mean density is 6.276 g/cm³."]}, "run_times": ["r²SCAN response to a field in our DFT code, 4 runs (100 atoms): 30 to 32 s each on one H100."]}